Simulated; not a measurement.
{"formula": "C12H12NaO12Sm", "space_group": "C222_1", "property": "refractive index and optical absorption", "method": {"name": "r²SCAN+rVV10 by independent particles, moved to HSE06's gap, without excitons, local fields, phonons or spin–orbit coupling", "program": "our DFT code", "known_error": "We have no test with 4f electrons held in the core, and in our tests on 54 other crystals with direct gaps over 1.2 eV, it missed the refractive index measured below the gap by 3% on average."}, "notes": ["Local fields would lower the index and the absorption most for light polarised perpendicular to its layers. In our tests on four layered semiconductors, that index less the one within the layers was 0.2 to 0.6 too high, so a large birefringence may be half the real one, and a small one many times too small or of the wrong sign. The 4f electrons of Sm are held in the core, so every transition from or to them is missing, and the real crystal can absorb light below these onsets.", "The onsets share the error of HSE06's gap. In our tests on six semiconductors with 4f electrons in the core, HSE06's gap was narrower than the measured one, mostly an edge of absorption, by 0.35 eV on average and by up to 0.6.", "Coordinates of k are in the reciprocal axes of the conventional cell.", "The remaining notes are on the crystal's structure and ground state.", "Sm is calculated as trivalent, with its 4f electrons held in the core, so their moment and levels are left out. Its PAW file is pslibrary's, regenerated with an added f projector that was set by agreement with VASP.", "Sm's empty 4f level may really lie below the conduction band, and narrow the gap.", "The gap in r²SCAN+rVV10 is usually too narrow, unless a real 4f level lies inside it."], "structure": {"cell": {"a": 6.821, "b": 30.439, "c": 7.487}, "sites": [["Na", "4b", 0, 0.1398, 0.25], ["Sm", "4b", 0, 0.6946, 0.25], ["H", "8c", 0.1186, 0.1042, 0.5967], ["H", "8c", 0.1085, 0.0996, 0.9113], ["H", "8c", 0.1127, 0.3483, 0.3759], ["H", "8c", 0.2221, 0.2891, 0.2281], ["H", "8c", 0.1866, 0.0322, 0.7664], ["H", "8c", 0.1866, 0.0495, 0.2368], ["C", "4b", 0, 0.4139, 0.25], ["C", "4b", 0, 0.4629, 0.25], ["C", "4b", 0, 0.5541, 0.25], ["C", "4b", 0, 0.6028, 0.25], ["C", "8c", 0.0913, 0.2852, 0.3112], ["C", "8c", 0.1044, 0.2422, 0.4131], ["C", "8c", 0.1773, 0.4687, 0.7425], ["C", "8c", 0.1769, 0.4859, 0.2589], ["O", "8c", 0.009, 0.101, 0.5156], ["O", "8c", 0.0383, 0.2414, 0.5687], ["O", "8c", 0.0795, 0.3198, 0.4375], ["O", "8c", 0.1595, 0.3937, 0.2804], ["O", "8c", 0.1615, 0.3764, 0.7489], ["O", "8c", 0.1774, 0.2093, 0.3343]], "relaxed_in": "r²SCAN+rVV10", "starting_structure": "a measured one from the Crystallography Open Database"}, "values": {"refractive_index_at_long_wavelengths": 1.67, "electronic_permittivity": 2.8, "refractive_index_at_589_nm": 1.71, "refractive_index_at_589_nm_by_polarisation": {"along a": 1.72, "along b": 1.82, "along c": 1.58}, "birefringence_at_long_wavelengths": 0.205, "birefringence_at_589_nm": 0.242, "abbe_number": 26, "onset_of_direct_absorption_at_1_per_μm_eV": 4.5, "onset_above_band_gap_eV": 0.72, "onset_of_direct_absorption_at_10_per_μm_eV": 4.54, "direct_absorption_at_589_nm_per_μm": 0, "efficiency_of_an_ideal_solar_cell_0.5_μm_thick_by_direct_absorption_percent": 0.0}, "ground_state": {"method": "r²SCAN+rVV10", "program": "our DFT code", "energy_above_hull_meV_per_atom": 138, "magnetic_order_without_4f_moments": "none"}, "notes_on_the_results": {"notes": ["Every transition is moved up by 0.72 eV, which makes the least direct gap 3.78 eV, as in HSE06. That is also its band gap.", "The transition across r²SCAN+rVV10's least direct gap, at the zone-boundary point k = (0, 1, 0), is forbidden or nearly so: its Kane energy 2|p|²/m is under 0.01 eV. The first transition at that point whose mean Kane energy is 1 eV or more lies 0.97 eV higher.", "Direct absorption that is under 1 per μm, but can still matter in a thick piece, begins at the least direct gap of 3.78 eV.", "Some polarisation reaches 1 per μm at 4.49 eV, and at 5.08 eV all of them do, a spread of 0.59 eV. By axis, it is first reached at 4.50 eV along a, 4.49 eV along b and 5.08 eV along c.", "Up to 11 eV, the mean ε₂, smoothed by 0.1 eV, has 5 peaks, of which the lowest in energy and the most prominent are 4.3 at 4.8 eV, 3.0 at 6.3 eV, 1.6 at 7.7 eV and 1.6 at 10.2 eV."]}, "run_times": {"this_property": ["Our DFT code, HSE06 single point with band energies (76 atoms, 9 k-points, bands at 5 k-points): 8.1 min on 16 vCPUs (AMD EPYC).", "Our DFT code, r²SCAN+rVV10 single point with independent-particle optics (76 atoms, 20 k-points, 10-point k-mesh for the optics, 348 bands, k·p interpolation between the k-points): 73 s on 16 vCPUs (AMD EPYC).", "Our DFT code, r²SCAN+rVV10 single point with independent-particle optics (76 atoms, 20 k-points, 1 k-point for the optics, 117 empty bands): 57 s on 16 vCPUs (AMD EPYC).", "Together these used 2.7 vCPU-hours."]}}